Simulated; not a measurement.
{"formula": "Cd4Se3S", "space_group": "Pmn2_1", "property": "point defect", "of": {"defect": "Cd vacancy", "site": ["Cd", "2a", 0, 0.1551, 0]}, "method": {"name": "HSE06 supercell at one k-point, with the atoms held where r²SCAN+rVV10 left them after a search in PBEsol, and corrected for its size", "program": "VASP 6.6.1, with our DFT code for the band gap and the permittivities, and pydefect 0.10.1 for the correction", "known_error": "This sort of defect wasn't checked systematically, but donors' levels deeper than 0.1 eV were 0.3 eV from measured ones on average, and anion vacancies' 0.5 eV; it binds localised holes less deeply than our study in r²SCAN, by up to 2 eV in the widest gaps."}, "notes": ["Charges from +4 to −2 were calculated, in a supercell of 48 atoms whose images lie 10.2 Å apart. There, at one mean-value k-point, away from Γ, VASP relaxed 55 defect structures with PBEsol, and then, with r²SCAN+rVV10, the best at each charge that the defect held. A relaxation stops, often at its first step in the second functional, once it is predicted to gain under 4 meV more in the first or 8 meV in the second, and that gain is counted. One that runs out of steps may have up to 50 meV left. The size correction (after Kumagai and Oba) uses a static permittivity of 9.2 to 9.8 by axis. Of three sites it is on the one that is lowest at a charge of −2, by 0.01 and 0.03 eV in PBEsol. Its other charges were started only there, and on another site its levels may differ.", "At a charge of 0 or above, the vacancy's holes can bond the anions around it in many ways. So further starting structures brought those anions together, or moved one towards the empty site. The most promising new structures, if any, were also relaxed in r²SCAN+rVV10, and count where it finds them clearly lower. A still lower one isn't ruled out.", "The remaining notes are on the crystal's structure and ground state.", "The gap in r²SCAN+rVV10 is typically 20 to 30% too narrow, by our tests."], "caution": "Some of these results are doubtful; see the notes after them.", "structure": {"cell": {"a": 8.544, "b": 7.399, "c": 6.966}, "sites": [["Cd", "2a", 0, 0.1551, 0], ["Cd", "2a", 0, 0.83, 0.4846], ["Cd", "4b", 0.2437, 0.6707, 0.0009], ["Se", "2a", 0, 0.1633, 0.6203], ["Se", "4b", 0.2491, 0.3324, 0.1211], ["S", "2a", 0, 0.8316, 0.1202]], "relaxed_in": "r²SCAN+rVV10", "starting_structure": "a calculated one from the Alexandria database"}, "values": {"host_band_gap_eV": 1.72, "stable_charges": [2, 0, -2], "further_charges_may_be_stable": true, "transition_levels": [{"charges": "+2/0", "above_valence_band_eV": 0.6, "below_conduction_band_eV": 1.12}, {"charges": "0/-2", "above_valence_band_eV": 0.87, "below_conduction_band_eV": 0.86}]}, "ground_state": {"method": "r²SCAN+rVV10", "program": "our DFT code", "energy_above_hull_meV_per_atom": 2, "magnetic_order": "none"}, "notes_on_the_results": {"notes": ["VASP then ran HSE06 on seven of the defect's structures and on the perfect cell, with the atoms held. Those are the states that were stable in r²SCAN or might become so, and the hybrid hasn't tested any other charge. The valence-band top is the perfect cell's highest level, moved by r²SCAN's step from its k-point to the true top, and the gap of 1.7 eV is HSE06's by our DFT code.", "As the Fermi level rises through the gap, the defect's charge goes from +2 to 0, then −2. (+2/0) lies 0.60 eV above the valence-band top and 1.12 eV below the conduction-band bottom. It takes more than one electron at once (negative U), and there the charge +1 lies 0.67 eV higher. (0/−2) lies 0.87 eV above the valence-band top and 0.86 eV below the conduction-band bottom. It takes more than one electron at once, but there the charge −1 lies 0.10 eV higher, so near that a negative U isn't shown.", "Counting from the valence-band top, the study from r²SCAN+rVV10's energies, in the same gap, has (+2/−1) unsettled at 0.43 eV; (−1/−2) at 1.02 eV. That study's energy at a charge of −1 isn't plain r²SCAN's, whose self-interaction tends to spread a carrier. The trapped hole's energy is taken from its orbital, as calculated in the same structure without that carrier.", "At a charge of −2, its nearest S (at first 2.54 Å away) moves about 0.15 Å inwards, and its 3 nearest Se (at first 2.64 Å away) move about 0.25 Å inwards. At a charge of 0, its nearest S (at first 2.54 Å away) moves about 0.15 Å inwards, and its 3 nearest Se (at first 2.64 Å away) move by 0.3 to 0.7 Å inwards, and two Se have formed a bond of 2.41 Å. At a charge of +2, one Se atom nearby moves 3.3 Å, into the empty site, and then has 1 S at 2.50 Å and 2 Se at 2.51 to 2.58 Å.", "With self-interaction taken out, the study in r²SCAN traps a hole 1.02 eV from the valence-band top, at a charge of −1. Methods can differ by half an eV or more on such a carrier, even on one structure.", "At a charge of +2 it has in effect become Se on Cd's site beside a vacancy of Se. No barrier to that change was calculated, so a plain vacancy may persist, with other levels. Only the nearest neighbours are listed, so longer bonds may be left out."]}, "run_times": {"this_property": ["Our DFT code, r²SCAN single point, 2 runs (16 atoms): 14 s (24 k-points) and 53 s (96 k-points) on 4 vCPUs (AMD EPYC).", "Our DFT code, r²SCAN single point with band energies (16 atoms, 24 k-points, bands at 54 k-points): 22 s on 16 vCPUs (AMD EPYC).", "Our DFT code, r²SCAN single point with band energies, 2 runs (16 atoms, bands at 4 k-points): 22 s (24 k-points) and 43 s (54 k-points) on 4 vCPUs (AMD EPYC).", "Our DFT code, HSE06 single point (16 atoms, 36 k-points): 3.8 min on 16 vCPUs (AMD EPYC).", "Our DFT code, r²SCAN DFPT Γ-point phonons, permittivity and Born charges with their ground state (16 atoms, 54 k-points, 250-point k-mesh for the density and further k-points of its own for the field's response): 6.5 min on 16 vCPUs (AMD EPYC).", "pydefect, finite-size charge corrections, 64 runs: 2 to 5 s each on 4 vCPUs, summing to 2.5 min.", "Its runs, timed or not, include those on the perfect crystal, and the semilocal search for the defect's structures."]}}